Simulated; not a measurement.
{"formula": "Ba3RhCu", "space_group": "P2_1/m", "property": "orbital make-up of the electronic states", "method": {"name": "r²SCAN, with Löwdin's projections of the states", "program": "our DFT code", "known_error": "In our tests on 61 crystals, our DFT code and VASP agreed within 0.05 eV on a centre and 1 point on a share nine times in ten, but another choice of orbitals often changes a share by 10 to 60% of itself, and typically moves a centre by 0.1 eV, or by 0.3 for an early metal's d and 0.7 for a metal's p."}, "notes": ["Our DFT code projects the states on free atoms' orbitals, made orthogonal by Löwdin's method, and our own script averages over energy, so counts and shares are approximate.", "A shell's centre is the mean energy of the middle 80% of its filled states, over all its element's atoms, and its marks are the means around their 10% and 90% points. Its count includes its share of the bonds, so a formally empty shell has one too.", "Energies are from the Fermi level, and states are counted down to −12 eV, or −17 for Ba 5p. A shell may have gaps between its marks, so its centre is a mean and needn't be a level. Weight in a distant band can pull a mark far out, and the centre too.", "Densities of states are of both spins, and are converged to about 5%, except beside narrow peaks and in dips. Those at the Fermi level are averaged over about 0.1 eV, so beside a steep edge they take in its tail.", "The rest of the states lies in shells that aren't named, such as most elements' outer s, or in no orbital, as between the atoms. Most metals' empty p shells aren't projected on, so their neighbours' counts and shares take in part of that weight.", "The empty d shell of Ba is projected on for the shares, and not for the counts.", "The d shell of Ba is wide enough to take in part of the neighbours' states, so its weight at the Fermi level can be too high.", "These states are calculated without spin–orbit coupling, which would split Ba 5p."], "structure": {"cell": {"a": 7.528, "b": 4.339, "c": 11.595, "beta": 102.65}, "sites": [["Ba", "2e", 0.2217, 0.25, 0.0756], ["Ba", "2e", 0.2553, 0.25, 0.4278], ["Ba", "2e", 0.7748, 0.25, 0.2425], ["Rh", "2e", 0.906, 0.25, 0.7801], ["Cu", "2e", 0.5654, 0.25, 0.7158]], "relaxed_in": "r²SCAN", "starting_structure": "a calculated one from the Alexandria database"}, "values": {"filled_shells": {"Ba 5p": {"electrons_per_atom": 6.0, "centre_eV": -14.07, "lower_mark_eV": -14.5, "upper_mark_eV": -13.7}, "Rh 4d": {"electrons_per_atom": 9.0, "centre_eV": -1.57, "lower_mark_eV": -2.6, "upper_mark_eV": -1.1}, "Cu 3d": {"electrons_per_atom": 9.9, "centre_eV": -2.69, "lower_mark_eV": -2.9, "upper_mark_eV": -2.0}}, "states_at_the_fermi_level_per_eV_per_atom": 0.4, "mean_states_per_eV_per_atom_in_ranges_from_the_fermi_level": {"−1.5 to 0 eV": 1.13, "−0.3 to 0 eV": 0.62, "0 to 0.3 eV": 0.36, "0 to 1.5 eV": 0.96}, "shares_at_the_fermi_level_percent": {"Ba 5d": 60, "Rh 4d": 11, "Cu 3d": 2, "the rest": 27}, "states_at_the_fermi_level_per_eV_per_atom_of_its_element": {"Ba 5d": 0.4, "Rh 4d": 0.23, "Cu 3d": 0.041}}, "ground_state": {"method": "r²SCAN", "program": "our DFT code", "energy_above_hull_meV_per_atom": 69, "magnetic_order": "none"}, "notes_on_the_results": {"notes": ["Within 1.5 eV of the Fermi level the density of states, per eV and atom and averaged over about 0.1 eV, is highest (4.22) at the lower end of that range. Within 1.5 eV of the Fermi level it is lowest (0.27) at +0.10 eV."]}, "run_times": {"this_property": ["Our DFT code, r²SCAN single point with density of states, 2 runs (10 atoms, 160 k-points, 810-point k-mesh for the density of states): 51 to 54 s each on 16 vCPUs (AMD EPYC).", "Of these, the runs added for the analysis of the shells (methods run: r²SCAN) used 14 vCPU-minutes.", "Of these, the runs added for the analysis of the Fermi level (methods run: r²SCAN) used 14 vCPU-minutes.", "A calculation may also rest on runs that weren't added for it."]}}